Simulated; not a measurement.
{"subject": "2H-MoSe₂ with Br on 2.08% of the Se sites (6.7×10²⁰ cm⁻³)", "series": ["Dopants on 2.08% of the Se sites of 2H-MoSe₂ (6.7×10²⁰ cm⁻³)", "Br on Se in 2H-MoSe₂"], "host": {"name": "2H-MoSe₂", "space_group": "P6_3/mmc", "conventional_vectors_ang": {"a": [3.305, 0.0, 0.0], "b": [-1.653, 2.863, 0.0], "c": [0.0, 0.0, 13.093]}, "about": "Its lattice was relaxed beforehand in our DFT code, with r²SCAN+rVV10. It's the bulk layered crystal, and not a monolayer. Where the cell has several layers, only one holds a dopant.", "conduction_edge_at": "0.54 of the way from Γ to K", "valence_edge_at": "Γ"}, "cell": {"about": "One neutral dopant in a periodic cell with the undoped lattice, so the dopants form an ordered array, all of them substitutional, with no pairs, clusters or compensating defects. It doesn't show whether so much can be dissolved, or how much of it would be active in a real sample. In particular, one neutral dopant can't form a negative DX centre by taking another's electron.", "formula": "Mo24Se47Br", "nearest_dopants_apart_ang": 11.4, "vectors_ang": [[9.916, -5.725, 0.0], [0.0, -11.45, 0.0], [0.0, 0.0, -13.093]]}, "structure": {"method": "r²SCAN+rVV10 in VASP 6.6.1 (our patched build), on a k-mesh of 3×3×3, through Γ, with our own optimiser. PBEsol first relaxed 6 starts with no symmetry in a cell of 72 atoms: the dopant on its site, with its neighbours moved out or in, with a bond broken in either of two ways, and shaken. r²SCAN+rVV10 then relaxed the lowest few there, each with the symmetry that it nearly had, and the best once more with no symmetry and a bond stretched. A form with less symmetry is taken only if it's lower by about 0.03 eV. In r²SCAN+rVV10, a dopant whose valence differs from the replaced atom's began with a moment, and unless one is given lost it, or was lower without it. A hybrid's own relaxation, which wasn't run, might trap a carrier that this leaves free.", "site": "Se site, beside 3 Mo", "point_group": "3m", "keeps_the_site's_symmetry": true, "dopant's_move_ang": 0.1, "bonds_ang": ["Mo 2.622", "Mo 2.622", "Mo 2.622"], "the_replaced_atom's_bonds_ang": ["Mo 2.530", "Mo 2.530", "Mo 2.530"], "atoms_near_the_dopant_ang": ["Br 0.000 0.000 0.000", "Mo 1.683 -0.972 1.760", "Mo -1.683 -0.972 1.760", "Mo 0.000 1.944 1.760", "Se 1.664 -2.876 0.097", "Se 1.659 2.879 0.097", "Se 3.322 -0.003 0.097", "Se -3.322 -0.003 0.097", "Se -1.664 -2.876 0.097", "Se -1.659 2.879 0.097", "Se 0.000 0.000 3.388", "Se 1.653 -0.954 -3.124", "Se -1.653 -0.955 -3.124", "Se 0.000 1.909 -3.124", "Mo 3.291 1.900 1.765", "Mo -3.291 1.900 1.765", "Mo 0.000 -3.800 1.765"]}, "lattice_strain": {"method": "r²SCAN+rVV10 in VASP 6.6.1 (our patched build): the doped cell's stress, less the undoped cell's and corrected for the plane waves' cutoff and the forces left on its atoms, over the host's stiffness. This is the strain that would free the cell, to first order, averaged over the dopant's orientations. It includes the free carriers' own effect. The bands below are at the undoped lattice, and the gap's further change is the undoped host's under this strain, in r²SCAN+rVV10.", "known_error": "Against measured lattices, for 17 dopants in Si, Ge, diamond, GaAs, GaSb and two oxides, the median error in the strain over the dopants' density was 0.25 Å³, or 9%, with every sign right, which passed our check. In those oxides, Nb's in SrTiO₃ was 1% too large, and Sn's in In₂O₃ 37% too small. It has no layered host. ", "mean_linear_strain_percent": -0.026, "by_axis_percent": {"across c": -0.005, "along c": -0.067}, "linear_strain_over_the_dopants'_density_ang3": -0.38, "gap's_further_change_eV": -0.003}, "bands": {"method": "Each method is a self-consistent run in VASP 6.6.1 (our patched build) on the structure above, with a Gaussian smearing of 0.08 eV and no spin–orbit coupling. Our own script unfolds its orbitals by projecting them on the host's Bloch states. A doped cell's band edge is where most of the weight of the host's edge state has gone, so the dopant's own states may lie in the gap beyond it. Where the dopant splits degenerate states, an edge or valley is the mean of those that fold onto one k-point of the cell. Changes are from the same cell with no dopant, and an edge's own shift is against the mean potential at the cores of the host's atoms beyond the dopant's neighbours. A share on an atom is that of the weight within all the atoms' spheres. Carriers count as free where over half of their orbital (or 35%, if that gives a whole number of them) lies on the host's few states nearest the edge, or nearly all on its nearest dozen, and the edge itself holds some. Two filled orbitals that share one such state evenly count as one. The plane waves reach 330 eV, with the PAW files Br_GW, Mo_sv and Se_GW. The undoped host's Fermi surface for that many carriers comes from fine k-meshes of its primitive cell, in the same method, at 0 K, and gives the rigid bands' values. The unfolded band's shift and slope at one pair of k-points then give the values with the dopant, and those with the same carriers in a uniform background in its place. Those points lie away from the array's Bragg planes, on HSE06's surface for the nearest of 0.5, 1, 2 or 3 carriers in the cell. An ordered array also slows an orbital just by mixing in the host's states that it folds nearby, as a random alloy wouldn't. So the slope is divided by that which the same mixture of up to 14 of the nearest would have in the rigid bands. The Fermi level and the edges keep the array's repulsion between those states, except among nearly level ones, whose mean is taken. The optical mass is ne²/ε₀ωp², with ωp unscreened, so a measured plasma edge lies lower by about √ε∞. It has no enhancement by phonons. None of these functionals has the carriers' dynamical screening, which narrows a real doped crystal's gap, and only the hybrid has part of their exchange. Levels are from the doped cell's valence edge, and their ranges are over the k-points that were run. The dopant's own are the states with over a quarter of their weight on it, within the energies that were looked at. For these levels, an edge that isn't well defined is taken as the undoped cell's, aligned by the potential at the cores, or, in a cell with no free carriers or partly filled band, as its lowest empty level, if that is higher.", "known_error": "The masses missed our check against measured plasma energies: for 10 pairs of host and dopant, HSE06's median error was 32%, and the meta-GGAs' 19 to 34%. In HSE06, Mo in In₂O₃ got no mass, and counts as a miss. P in Ge was within 1%, Sn in In₂O₃ about 10% too light, C in GaAs 45% too heavy, and Nb in SrTiO₃ 65% too light. Two labs' masses for Al in ZnO themselves differ by a factor of 1.8. The rise of the absorption edge, or of the Fermi level over the valence edge, missed our check: for 10 donors in oxides and GaN, HSE06's was always above the measured one, by a median of 0.24 eV, or 82%, and the meta-GGAs' by 0.23 to 0.29 eV. It had the right order in 39 of the 41 pairs of one lab's samples that differ by over 0.05 eV. The gap's narrowing by carriers missed our check: for Si in β-Ga₂O₃ and Zn in GaAs, HSE06 gave only about 12% of that inferred from measurements, and the meta-GGAs about 5%. Which of a dopant's carriers are bound, and its own levels, weren't checked against measurements, and one dopant in a cell can't be a mixture of charge states. Mo on 6.25% of In₂O₃'s In sites has no free electrons here in HSE06, though measured Mo-doped films have 2 to 5×10²⁰ cm⁻³. In our tests on F in ZnO and Al in Si, a cutoff of 620 eV with finer grids moved the meta-GGAs' change of gap, Fermi level and mass by at most 1%. For Al in 54 atoms of Si, a finer k-mesh moved HSE06's by 3%, 1% and under 1%. The array's shape matters. For 147 dopants in two shapes of cell, scaled to one concentration, r²SCAN's change of gap differed by a median of 0.012 eV (28% of it), and for one in ten by over 0.04 eV, or more than its own size. Between two shapes of cell, for 120 donors and acceptors in r²SCAN, the dopant's effect on the Fermi level differed by a median of 0.006 eV (2% of its depth), and for one in ten by over 0.04 eV (9%). Its effect on the mass differed by under 4% of the mass for nine in ten. ", "HSE06, a screened hybrid": {"k_mesh": "2×2×2, shifted off Γ", "spin": "It was started with a moment, and the array's moments are all parallel. An edge's level is the two spins' mean.", "outcome": "The dopant mixes so strongly with the host's conduction band that its electrons are neither clearly free nor clearly bound, so they are given no number, Fermi level or mass.", "moment_bohr_magnetons": {"in_the_dopant's_sphere": 0.0, "in_its_neighbours'": 0.13}, "undoped_gap_eV": 1.388, "gap_change_eV": -0.043, "conduction_edge": {"shift_eV": -0.071, "weight_kept_percent": 91, "on_the_dopant_percent": 1.5, "split_in_the_majority_spin_between": [{"shift_eV": -0.172, "weight_percent": 37}, {"shift_eV": -0.014, "weight_percent": 52}], "minority_spin_over_majority_eV": 0.01}, "valence_edge": {"shift_eV": -0.029, "weight_kept_percent": 99, "on_the_dopant_percent": 0.2, "minority_spin_over_majority_eV": 0.01}, "next_valleys": [{"band": "conduction", "at": "0.25 of the way from K to H", "from_the_edge_when_undoped_eV": 0.17, "change_eV": 0.07}, {"band": "valence", "at": "K", "from_the_edge_when_undoped_eV": 0.272, "change_eV": -0.013}]}, "r²SCAN, a meta-GGA": {"k_mesh": "5×5×5, through Γ", "spin": "It was started with a moment, and the array's moments are all parallel. An edge's level is the two spins' mean.", "outcome": "Each dopant gives 1 free electron to the host's conduction band, or 6.7×10²⁰ cm⁻³.", "moment_bohr_magnetons": {"cell": 0.51, "in_the_dopant's_sphere": 0.01, "in_its_neighbours'": 0.41}, "undoped_gap_eV": 0.998, "gap_change_eV": -0.04, "conduction_edge": {"shift_eV": -0.063, "weight_kept_percent": 88, "on_the_dopant_percent": 1.8, "split_in_the_majority_spin_between": [{"shift_eV": -0.163, "weight_percent": 36}, {"shift_eV": -0.022, "weight_percent": 51}], "minority_spin_over_majority_eV": 0.03}, "valence_edge": {"shift_eV": -0.023, "weight_kept_percent": 99, "on_the_dopant_percent": 0.1, "minority_spin_over_majority_eV": 0.016}, "next_valleys": [{"band": "conduction", "at": "0.25 of the way from K to H", "from_the_edge_when_undoped_eV": 0.179, "change_eV": 0.067}, {"band": "valence", "at": "K", "from_the_edge_when_undoped_eV": 0.323, "change_eV": -0.008}], "free_electrons": {"undoped_in_a_uniform_background": {"gap_change_eV": -0.002, "fermi_level_above_the_conduction_edge_eV": 0.133, "optical_mass_in_electron_masses": 0.67, "unscreened_plasma_energy_eV": 1.18}, "undoped_with_rigid_bands": {"fermi_level_above_the_conduction_edge_eV": 0.132, "optical_mass_in_electron_masses": 0.674, "optical_mass_by_axis": {"across c": 0.712, "along c": 0.608}, "unscreened_plasma_energy_eV": 1.17, "states_at_the_fermi_level_per_eV_cm3": 8.1e+21}, "rigid_bands'_change_with_spin_orbit_coupling": {"fermi_level's_depth_eV": -0.001, "optical_mass_percent": 0}}, "notes": ["We couldn't follow the unfolded band at the sampled k-points, where the dopant mixes strongly with it or another band crosses it, so it's given no Fermi level or mass."]}, "TASK, a meta-GGA made for band gaps": {"k_mesh": "5×5×5, through Γ", "spin": "It was started with a moment, and the array's moments are all parallel. An edge's level is the two spins' mean.", "outcome": "The dopant mixes so strongly with the host's conduction band that its electrons are neither clearly free nor clearly bound, so they are given no number, Fermi level or mass.", "moment_bohr_magnetons": {"cell": 0.96, "in_the_dopant's_sphere": 0.03, "in_its_neighbours'": 0.96}, "undoped_gap_eV": 1.223, "conduction_edge": {"note": "It isn't well defined, since the dopant spreads its weight over levels that lie well apart.", "split_in_the_majority_spin_between": [{"shift_eV": -0.254, "weight_percent": 20}, {"shift_eV": -0.068, "weight_percent": 21}, {"shift_eV": -0.026, "weight_percent": 40}, {"shift_eV": 0.038, "weight_percent": 13}]}, "valence_edge": {"shift_eV": -0.02, "weight_kept_percent": 99, "on_the_dopant_percent": 0.2, "minority_spin_over_majority_eV": 0.036}, "next_valleys": [{"band": "conduction", "at": "0.25 of the way from K to H", "from_the_edge_when_undoped_eV": 0.032, "change_eV": null}, {"band": "valence", "at": "K", "from_the_edge_when_undoped_eV": 0.33, "change_eV": -0.009}], "conduction_band_at_the_level_that_one_electron_for_each_dopant_would_reach": {"slope_over_the_undoped_band's": 1.02, "with_only_the_seven_nearest_put_down_to_the_array": 1.04, "with_the_array's_own_slowing": 0.93, "weight_kept_percent": 81, "on_the_dopant_percent": 0.8, "mostly_in_its_shell": "p", "on_the_replaced_atom_when_undoped_percent": 0.5}, "impurity_bands_in_the_gap": [{"spin": "majority", "mean_eV": 1.17, "range_eV": [0.98, 1.26], "filled_percent": 48, "on_the_dopant_percent": 6, "on_its_neighbours_percent": 59, "can_hold_electrons": 2}], "energies_looked_at_eV": [-1.2, 2.1]}, "LAK, a meta-GGA made for gaps and bonding": {"k_mesh": "5×5×5, through Γ", "spin": "It was started with a moment, and the array's moments are all parallel. An edge's level is the two spins' mean.", "outcome": "The dopant mixes so strongly with the host's conduction band that its electrons are neither clearly free nor clearly bound, so they are given no number, Fermi level or mass.", "moment_bohr_magnetons": {"cell": 0.92, "in_the_dopant's_sphere": 0.03, "in_its_neighbours'": 0.94}, "undoped_gap_eV": 1.062, "conduction_edge": {"note": "It isn't well defined, since the dopant spreads its weight over levels that lie well apart.", "split_in_the_majority_spin_between": [{"shift_eV": -0.228, "weight_percent": 27}, {"shift_eV": -0.025, "weight_percent": 57}, {"shift_eV": 0.056, "weight_percent": 8}]}, "valence_edge": {"shift_eV": -0.024, "weight_kept_percent": 99, "on_the_dopant_percent": 0.2, "minority_spin_over_majority_eV": 0.038}, "next_valleys": [{"band": "conduction", "at": "0.25 of the way from K to H", "from_the_edge_when_undoped_eV": 0.172, "change_eV": null}, {"band": "valence", "at": "K", "from_the_edge_when_undoped_eV": 0.315, "change_eV": -0.01}], "impurity_bands_in_the_gap": [{"spin": "majority", "mean_eV": 1.04, "range_eV": [0.85, 1.12], "filled_percent": 51, "on_the_dopant_percent": 6, "on_its_neighbours_percent": 59, "can_hold_electrons": 1}], "energies_looked_at_eV": [-1.2, 2.0]}}, "run_times": ["PBEsol relaxation of a doped cell in VASP, 6 runs (72 atoms): 520 to 2,230 s each on 8 vCPUs (AMD EPYC, Intel Xeon).", "r²SCAN+rVV10 relaxation of a doped cell in VASP, 2 runs (72 atoms): 2,063 to 8,272 s each on 32 vCPUs (Intel Xeon).", "r²SCAN+rVV10 stress of the doped cell in VASP, 2 runs (72 atoms): 3,704 to 8,206 s each on 32 vCPUs (AMD EPYC, Intel Xeon).", "r²SCAN+rVV10 stress of the undoped cell in VASP (72 atoms): 1,333 s on 32 vCPUs (AMD EPYC).", "r²SCAN bands of the doped cell in VASP (72 atoms): 2,363 s on 32 vCPUs (Intel Xeon).", "r²SCAN bands of the undoped cell in VASP (72 atoms): 1,188 s on 32 vCPUs (AMD EPYC).", "r²SCAN bands of the undoped cell with carriers in a uniform background in VASP (72 atoms): 1,069 s on 32 vCPUs (AMD EPYC).", "TASK bands of the doped cell in VASP (72 atoms): 2,522 s on 32 vCPUs (AMD EPYC).", "TASK bands of the undoped cell in VASP (72 atoms): 948 s on 32 vCPUs (AMD EPYC).", "TASK bands of the undoped cell with carriers in a uniform background in VASP (72 atoms): 1,104 s on 32 vCPUs (AMD EPYC).", "LAK bands of the doped cell in VASP (72 atoms): 2,680 s on 32 vCPUs (AMD EPYC).", "LAK bands of the undoped cell in VASP (72 atoms): 1,325 s on 32 vCPUs (AMD EPYC).", "LAK bands of the undoped cell with carriers in a uniform background in VASP (72 atoms): 1,342 s on 32 vCPUs (AMD EPYC).", "HSE06 bands of the doped cell in VASP (72 atoms): 12,878 s on 32 vCPUs (AMD EPYC).", "HSE06 bands of the undoped cell in VASP (72 atoms): 5,529 s on 32 vCPUs (AMD EPYC).", "HSE06 bands of the undoped cell with carriers in a uniform background in VASP (72 atoms): 6,894 s on 32 vCPUs (AMD EPYC)."]}